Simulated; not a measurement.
{"formula": "Na2Mn2CrO6", "space_group": "C2", "property": "band gap", "method": {"name": "HSE06, without phonons or spin–orbit coupling", "program": "dft", "known_error": "In our tests on 44 magnetic insulators of 3d metals, HSE06 missed the measured gap, mostly an edge of absorption, by 0.7 eV on average, and was usually too wide."}, "notes": ["The least direct gap is taken within one spin.", "HSE06's band edges were sought on its k-mesh, at points where the ground state's bands lie at or near their edges, and where its own levels pointed to a narrower gap. So a place that symmetry doesn't fix is usually taken from those bands, and is only rough.", "Excitations within a partly filled d shell can absorb light far below this gap.", "Coordinates of k are in the reciprocal axes of the conventional cell.", "The remaining notes are on the crystal's structure and ground state.", "r²SCAN+U can choose the wrong magnetic order, or give one to a crystal that really has none.", "With a U, an order of the d orbitals can distort a crystal far more than it really does."], "structure": {"cell": {"a": 5.18, "b": 8.678, "c": 5.741, "beta": 108.85}, "sites": [["Na", "2a", 0, 0, 0], ["Na", "2a", 0, 0.3377, 0], ["Mn", "2b", 0, 0.5002, 0.5], ["Mn", "2b", 0, 0.8314, 0.5], ["Cr", "2b", 0, 0.1698, 0.5], ["O", "4c", 0.206, 0.3436, 0.6983], ["O", "4c", 0.2299, 0.6655, 0.6845], ["O", "4c", 0.2355, 0.9974, 0.6819]], "relaxed_in": "r²SCAN+U (U = 1.7 eV on Mn and 1 eV on Cr)", "starting_structure": "a calculated one from the Alexandria database"}, "values": {"band_gap_eV": 2.57, "gap_type": "between opposite spins", "valence_top_at": "zone-boundary point k = (0, 0, 0.5)", "conduction_bottom_at": "near k = (0.51, 0, −0.45)", "least_direct_gap_eV": 3.06, "least_direct_gap_at": "near k = (0.26, 1, 0.21)", "sizes_of_the_largest_moments_within_atomic_spheres_μB": {"Mn": 3.33, "Cr": 2.44}}, "ground_state": {"method": "r²SCAN+U", "program": "dft", "energy_above_hull_meV_per_atom": 17, "band_gap_eV": 1.31, "magnetic_order": "ferrimagnetic"}, "notes_on_the_results": {"notes": ["The valence top is in the minority spin, and the conduction bottom in the other.", "The remaining notes are on the crystal's structure and ground state.", "The crystal's relaxation began in space group C2/m with 11 atoms in the primitive cell, and didn't keep that symmetry.", "Against the structure on which the magnetic orders were first compared, the lowest one's relaxation shifts atoms by up to 0.11 Å."]}, "run_times": {"this_property": ["HSE06 single point with band energies (11 atoms, 63 k-points, bands at 7 k-points, spin-polarised): 36 s on 16 vCPUs (Intel Xeon)."]}}